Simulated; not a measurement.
{"formula": "Cu2IrS4", "space_group": "Imma", "property": "Mössbauer parameters", "of": {"nucleus": "193Ir"}, "method": {"name": "r²SCAN", "program": "dft", "known_error": "These runs use's own PAW data, which differ from the ground state's."}, "notes": ["Spin–orbit coupling is left out, which can move the gradients at and beside Ir. In our tests it moved some heavy elements' by next to nothing, and Bi's in Bi₂Se₃ by over half."], "values": {"sites": {"Ir": {"isomer_shift_mm_per_s": -0.3, "quadrupole_splitting_mm_per_s": -2.37, "Vzz_1e21_V_per_m2": -14.3, "asymmetry": 0.69, "Vzz_axis": "at 42° to its shortest bond (to S)"}}}, "structure": {"cell": {"a": 6.824, "b": 7.014, "c": 9.863}, "sites": [["Cu", "4c", 0.25, 0.25, 0.25], ["Cu", "4e", 0, 0.25, 0.6387], ["Ir", "4a", 0, 0, 0], ["S", "8h", 0, 0.0245, 0.2391], ["S", "8i", 0.2295, 0.25, 0.9964]], "relaxed_in": "r²SCAN", "starting_structure": "a calculated one from the Alexandria database"}, "ground_state": {"method": "r²SCAN", "program": "dft", "energy_above_hull_meV_per_atom": 92, "magnetic_order": "none"}, "notes_on_the_results": {"notes": ["The parameters are for atoms at rest. Velocities are for the γ ray of 73 keV. The splitting has the sign of eQVzz, for the ground level's tabulated quadrupole moment Q of +751 mb (Stone, IAEA, INDC(NDS)-0833, 2021).", "By Löwdin's projections in the DFT code, Ir's d orbitals hold 7.73 electrons, and dxy + dx²−y² − (dxz + dyz)/2 − dz² is −0.08, with z along the axis of Vzz. These counts move charge from anions to cations, so they compare only between sites with like neighbours, and to about 0.03 electron. A positive imbalance makes Vzz more positive, but uneven p orbitals, which aren't counted, often outweigh it.", "The isomer shift is against Ir metal, from the density at the nucleus by a straight line that is fitted to the measured shifts of 7 sites. So few sites make the known error itself unsure, and five of them are complex ions, which we calculated in salts of our own choice."]}, "run_times": {"this_property": ["r²SCAN single point with electric field gradients (14 atoms, 10×10×10 k-mesh): 66 s on 4 vCPUs (Intel Xeon).", "r²SCAN single point with electric field gradients on a coarser k-mesh as a check (14 atoms, 384 k-points): 25 s on 4 vCPUs (Intel Xeon).", "r²SCAN single point (14 atoms, 384 k-points): 16 s on 16 vCPUs (AMD EPYC).", "Together these used 10 vCPU-minutes."]}}